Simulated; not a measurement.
{"title": "O• taking H from (*O)₃Si(CH₃), on α-cristobalite SiO₂(101) with 4.9 single silanols per nm²", "sort": "abstraction by a radical", "process": "chemical etching, by neutral molecules or atoms in a vacuum, with no ions, light or solvent", "equation": "(*O)₃Si(CH₃) + O(g) → (*O)₃Si(CH₂•) + OH(g)", "notation": "A star marks an atom that is bound to the rest of the solid, a dot a dangling bond, and (g) one molecule or atom in the gas.", "surface": "α-cristobalite SiO₂(101) with 4.9 single silanols per nm². On the reacting Si atom, CH₃ took the place of OH.", "molecules": ["O, oxygen atom"], "series": [{"series": "A radical takes an atom from the surface (the surface: α-cristobalite SiO₂(101) with 4.9 single silanols per nm²; the site: 1; the bond: to CH₃; the atom's end groups: (CH₃); the atom's bonds to the solid: 3)", "what_changes": "the etchant", "here": "O"}], "method": {"slab": "The slab was cut from the bulk crystal, with two sheets of tetrahedra. Its lowest layers are held at the bulk's places, and their cut bonds are capped with H. Its top was annealed with the learned potential PET-MAD-S 1.6, and r²SCAN+rVV10 then chose among several forms. For this record DFT relaxed all but the 40 held atoms of the slab's 114 (Si₃₂CH₁₈O₆₃), in a periodic cell of 12.86 by 12.86 Å at 99° (1.63 nm²) that is 25 Å high.", "dft": "Plane-wave PAW DFT, with a cutoff of 540 eV (around which the plane waves fade out), the Γ point alone, Gaussian smearing of 0.01 eV and a dipole correction. Each gas is one molecule in a box, at the same cutoff. Structures were converged on r²SCAN+rVV10's own forces, to 0.03 eV/Å unless a doubt says otherwise, by our optimiser, in which a learned potential only chooses the next point. Each energy is then a single point with a search for lower electronic states, magnetic ones included. The values in HSE06-D3(BJ), rev-vdW-DF2, RPBE and ωB97M-V are such single points on r²SCAN+rVV10's structures, and not those methods' own minima or saddles. RPBE has no dispersion term, so can put a state that dispersion binds, as it does a large adsorbed molecule, far too high.", "search": "Paths were searched with the potential PET-MAD (PET-MAD-S 1.6, learned from r²SCAN without spin), with D3(BJ) added. From 3 choices of reacting atoms it relaxed 128 poses with the bonds half made, tried to climb from 0 of them to saddles, and drove the bonds from 16 other starts, and found 11 paths, repeats included. 3 of the lowest paths were then tried in DFT. The record gives one that runs downhill from the gas if there is one, and otherwise the lowest, preferring those without side reactions. Each saddle has a negative curvature in DFT, and was followed down on both sides. A lower path, or another reaction altogether, may exist. Any barrier between the gas and the path's start wasn't searched for in DFT. Beside those counts, a second search from 20 new starts, with another learned potential, offered DFT two further paths. The path that is given came from it. The lowest product was also sought by a second search, from new starts.", "clusters": "A value “on a cluster” is the slab's in ωB97M-V, plus the named method's less ωB97M-V's on CH6OSi, which is cut from each structure around the reacting atoms, with H on its 3 cut bonds. A gas is its own cluster. Those runs are the DFT code's, all-electron and scalar-relativistic, with the functionals in x2c-TZVPPall with added diffuse functions, and with no counterpoise correction. CCSD(T) is on restricted Hartree–Fock orbitals, with a frozen core and frozen natural orbitals, in x2c-TZVPPall, and MP2 adds the step to x2c-QZVPPall with diffuse functions, without extrapolating. Whatever the cluster leaves out, such as most of a molecule's binding by dispersion, stays the hybrid's.", "zero_point_terms": "They are harmonic, from the vibrations of 6 atoms at and around the reacting bonds, with all the others held.", "warnings": "The optimiser's points go through the program's interface for dynamics, which can warn of a trajectory's energy whenever the search jumps to an unrelated structure. A real change of electronic state at a given structure shows against its single point, and is then listed as a doubt."}, "known_errors": ["For five abstractions of H from silanes and germane by H or Br atoms in the gas, whose measured activation energies are 0.03 to 0.22 eV, r²SCAN+rVV10 and HSE06-D3(BJ) gave no barrier, and CCSD(T) on r²SCAN+rVV10's paths was 67% too low, so all missed our mark.", "In a random 44 steps with a whole barrier, a harder search from another seed moved that by a mean 0.04 eV (3%), and lowered no highest saddle by over 0.05 eV, but in two it found only a barrier 0.3 or 0.5 eV (5 or 48%) higher. Of eight with a partial or stray path, it lowered one by 1.05 eV (75% of those barriers' mean). Of 11 with no barrier, it gave a saddle in one. ", "Energies are electronic ones, extrapolated to no smearing, with no zero-point, thermal or entropy terms and no spin–orbit coupling. They hold for this slab and coverage, and the slab's size wasn't varied for this case."], "doubts": ["Semilocal DFT spreads an unpaired electron too widely, which usually lowers a radical's barriers, and can remove them."], "reacting_bonds": {"mechanism_searched": "The radical takes H from C, and leaves with it.", "site_and_mechanism": "directly", "bonds_to_form": ["O115–H113"], "bonds_to_break": ["C111–H113"]}, "outcome": "One saddle was found on the path. The step's largest rise is from the path's end to the products apart.", "values": [{"quantity": "barrier", "definition": "The energy of the saddle less that of the path's start.", "eV": {"r²SCAN+rVV10": 0.09, "CCSD(T) on a cluster": null, "HSE06-D3(BJ)": 0.2, "rev-vdW-DF2": 0.01, "RPBE": 0.07, "ωB97M-V": 0.31}, "agreement": "The slab's 4 methods with dispersion span 0.30 eV.", "zero_point_term_to_add_eV": {"r²SCAN+rVV10": -0.09}}, {"quantity": "saddle's energy from the gas", "definition": "The energy of the saddle less that of the reactants apart. It's negative where the saddle lies below the gas's level.", "eV": {"r²SCAN+rVV10": -0.18, "CCSD(T) on a cluster": null, "HSE06-D3(BJ)": 0.03, "rev-vdW-DF2": -0.32, "RPBE": -0.02, "ωB97M-V": 0.16}, "agreement": "The slab's 4 methods with dispersion disagree on the sign, and span 0.48 eV, or 267% of r²SCAN+rVV10's value.", "zero_point_term_to_add_eV": {"r²SCAN+rVV10": -0.07}}, {"quantity": "reverse barrier", "definition": "The energy of the saddle less that of the path's end.", "eV": {"r²SCAN+rVV10": 0.51, "CCSD(T) on a cluster": null, "HSE06-D3(BJ)": 0.45, "rev-vdW-DF2": 0.35, "RPBE": 0.35, "ωB97M-V": 0.49}, "agreement": "The slab's 4 methods with dispersion span 0.16 eV, or 31% of r²SCAN+rVV10's value.", "zero_point_term_to_add_eV": {"r²SCAN+rVV10": -0.02}}, {"quantity": "largest rise", "definition": "Each method's own largest rise from one state to a later one, between the reactants and the products, among the states that it calculated. In r²SCAN+rVV10 it's from the path's end to the products apart.", "eV": {"r²SCAN+rVV10": 0.53, "CCSD(T) on a cluster": null, "HSE06-D3(BJ)": 0.45, "rev-vdW-DF2": 0.57, "RPBE": 0.23, "ωB97M-V": 0.42}, "agreement": "The slab's 4 methods with dispersion span 0.15 eV, or 28% of r²SCAN+rVV10's value.", "zero_point_term_to_add_eV": {"r²SCAN+rVV10": -0.08}}, {"quantity": "adsorption energy", "definition": "The energy of the path's start less that of the reactants apart. It's negative where the gas binds, before it reacts. Only places near the reacting sites were searched.", "eV": {"r²SCAN+rVV10": -0.27, "CCSD(T) on a cluster": null, "HSE06-D3(BJ)": -0.17, "rev-vdW-DF2": -0.32, "RPBE": -0.09, "ωB97M-V": -0.15}, "agreement": "The slab's 4 methods with dispersion agree on the sign, and span 0.17 eV, or 63% of r²SCAN+rVV10's value. RPBE, without dispersion, has the same sign as r²SCAN+rVV10.", "zero_point_term_to_add_eV": {"r²SCAN+rVV10": 0.02}}, {"quantity": "reaction energy", "definition": "The energy of the products apart less that of the reactants apart. It's negative where the step releases energy. The surface after was relaxed from this path's end, and may not be in its lowest form.", "eV": {"r²SCAN+rVV10": -0.15, "CCSD(T) on a cluster": null, "HSE06-D3(BJ)": 0.02, "rev-vdW-DF2": -0.1, "RPBE": -0.14, "ωB97M-V": 0.09}, "agreement": "The slab's 4 methods with dispersion disagree on the sign, and span 0.24 eV, or 160% of r²SCAN+rVV10's value. RPBE, without dispersion, has the same sign as r²SCAN+rVV10.", "zero_point_term_to_add_eV": {"r²SCAN+rVV10": -0.14}}, {"quantity": "reaction energy before anything leaves", "definition": "The energy of the path's end less that of the reactants apart.", "eV": {"r²SCAN+rVV10": -0.69, "CCSD(T) on a cluster": null, "HSE06-D3(BJ)": -0.42, "rev-vdW-DF2": -0.67, "RPBE": -0.37, "ωB97M-V": -0.33}, "agreement": "The slab's 4 methods with dispersion agree on the sign, and span 0.36 eV, or 52% of r²SCAN+rVV10's value. RPBE, without dispersion, has the same sign as r²SCAN+rVV10.", "zero_point_term_to_add_eV": {"r²SCAN+rVV10": -0.05}}, {"quantity": "desorption energy of what leaves", "definition": "The energy of the products apart less that of the path's end. It includes the surface's relaxation afterwards, and no barrier to it was searched for.", "eV": {"r²SCAN+rVV10": 0.53, "CCSD(T) on a cluster": null, "HSE06-D3(BJ)": 0.45, "rev-vdW-DF2": 0.57, "RPBE": 0.23, "ωB97M-V": 0.42}, "agreement": "The slab's 4 methods with dispersion agree on the sign, and span 0.15 eV, or 28% of r²SCAN+rVV10's value. RPBE, without dispersion, has the same sign as r²SCAN+rVV10.", "zero_point_term_to_add_eV": {"r²SCAN+rVV10": -0.08}}], "rate_constants": {"about": "log₁₀ of rates in s⁻¹ over one saddle at one site, by harmonic transition-state theory. Each takes its method's energies, and r²SCAN+rVV10's quantum vibrations of the atoms that the zero-point terms cover, with those under 50 cm⁻¹ raised to that. The spread is that of the methods with dispersion. It isn't the whole error, since tunnelling, other paths, anharmonic motion and the other atoms' entropy are left out. None is given where a barrier is too low for the theory, or from a molecule that the method binds by under 3kT. They haven't been checked against measurements, and aren't rates of growth or etching.", "tables": [{"of": "From the gas over the saddle. It's for a free site and an ideal gas at 1 Torr, and holds while adsorbed molecules mostly desorb again. None is given where they would mostly fill the site.", "rates": [{"celsius": 25, "log10_per_second": {"r²SCAN+rVV10": null, "HSE06-D3(BJ)": 4.8, "rev-vdW-DF2": null, "RPBE": null, "ωB97M-V": 2.5}}, {"celsius": 250, "log10_per_second": {"r²SCAN+rVV10": null, "HSE06-D3(BJ)": 4.5, "rev-vdW-DF2": null, "RPBE": 5.0, "ωB97M-V": 3.2}}, {"celsius": 600, "log10_per_second": {"r²SCAN+rVV10": null, "HSE06-D3(BJ)": 4.4, "rev-vdW-DF2": null, "RPBE": 4.7, "ωB97M-V": 3.6}}]}, {"of": "From the path's start over the saddle. The molecule can desorb instead, so this doesn't rank gases by how readily they react. Another stretch of the step rises by more than this barrier, so the whole step can be slower.", "rates": [{"celsius": 25, "log10_per_second": {"r²SCAN+rVV10": null, "HSE06-D3(BJ)": 10.5, "rev-vdW-DF2": null, "RPBE": null, "ωB97M-V": 8.6}}, {"celsius": 250, "log10_per_second": {"r²SCAN+rVV10": null, "HSE06-D3(BJ)": 11.3, "rev-vdW-DF2": null, "RPBE": null, "ωB97M-V": null}}]}, {"of": "Backwards from the path's end over the saddle. The molecule can desorb instead, so this doesn't rank gases by how readily they react.", "rates": [{"celsius": 25, "log10_per_second": {"r²SCAN+rVV10": 4.2, "HSE06-D3(BJ)": 5.1, "rev-vdW-DF2": 6.9, "RPBE": 6.9, "ωB97M-V": 4.4}, "spread_in_decades": 2.7}, {"celsius": 250, "log10_per_second": {"r²SCAN+rVV10": 7.7, "HSE06-D3(BJ)": 8.2, "rev-vdW-DF2": 9.2, "RPBE": 9.2, "ωB97M-V": 7.8}, "spread_in_decades": 1.5}, {"celsius": 600, "log10_per_second": {"r²SCAN+rVV10": 9.4, "HSE06-D3(BJ)": 9.7, "rev-vdW-DF2": 10.3, "RPBE": null, "ωB97M-V": 9.5}, "spread_in_decades": 0.9}]}]}, "notes": ["A separate search over sites and conformers found no product of this equation alone that lies more than 0.05 eV below this path's.", "In the potential, 11 of the 11 paths that were found reached the product with no saddle.", "CCSD(T) on a cluster gave no energy for the arriving gas, the path's start, the saddle and the path's end. A closed shell or a doublet on the cluster can't stand for the slab's spin.", "rev-vdW-DF2's values are less sure, since the program warned of the path's end (changed order).", "RPBE's values are less sure, since the program warned of the path's end (changed order)."], "states": {"about": "All of these are r²SCAN+rVV10's, unless a key names another method. An atom's number is its place in the cell, and a bonded neighbour is any atom within about 1.3 times the sum of the covalent radii, which at a saddle can be a mere contact. Energies count from the surface before the step, with any arriving gas far away. An imaginary wavenumber is from DFT's curvature along a direction that the optimiser's model gave, so its size is a lower limit. Stiff vibrations are the harmonic ones above 1300 cm⁻¹, of the atoms around the reacting bonds alone. Atoms' moments are Hirshfeld's. A slab's gap and edges are those of the whole thin slab at its k-points, surface states and underside included, so they aren't the material's own. Where a molecule has no bound empty level, its LUMO is a state of its box. The dipole is the whole cell's, and is positive where its positive end is on top.", "in_order": [{"state": "the surface before the step", "is": "a minimum", "lengths_Å": {"C111–H113": 1.09}, "stiff_vibrations_per_cm": [1442, 1450, 3036, 3113, 3121], "bonded_neighbours_Å": {"C111": "H114 1.09, H113 1.09, H112 1.09, Si81 1.83", "H113": "C111 1.09"}, "bader_charges_e": {"C111": -0.79, "H113": 0.02}, "gap_eV": {"r²SCAN+rVV10": 6.64, "HSE06-D3(BJ)": 7.59}, "band_edges_from_the_vacuum_eV": {"r²SCAN+rVV10": {"highest_filled": -7.99, "lowest_empty": -1.34}, "HSE06-D3(BJ)": {"highest_filled": -8.81, "lowest_empty": -1.22}}, "dipole_e_Å": 0.16}, {"state": "the arriving gas", "is": "an atom of O", "bonded_neighbours_Å": {"O115": "none"}, "bader_charges_e": {"O115": 0.0}, "moments_muB": {"molecule": 2.0, "O115": 2.0}}, {"state": "the path's start", "is": "a minimum", "energy_eV": -0.27, "lengths_Å": {"O115–H113": 2.52, "C111–H113": 1.09}, "stiff_vibrations_per_cm": [1431, 1446, 3025, 3098, 3118], "bonded_neighbours_Å": {"C111": "H114 1.09, H112 1.09, H113 1.09, Si81 1.83", "H113": "C111 1.09", "O115": "none"}, "bader_charges_e": {"C111": -0.78, "H113": 0.02, "O115": -0.06}, "moments_muB": {"cell": 2.0, "O115": 1.87}, "gap_eV": {"r²SCAN+rVV10": 2.18, "HSE06-D3(BJ)": 3.68}, "dipole_e_Å": 0.15}, {"state": "the saddle", "is": "a saddle", "energy_eV": -0.18, "lengths_Å": {"O115–H113": 1.49, "C111–H113": 1.16}, "angles_deg": {"C111–H113–O115": 168}, "imaginary_wavenumber_per_cm": 81, "stiff_vibrations_per_cm": [1405, 1883, 3079, 3145], "bonded_neighbours_Å": {"C111": "H112 1.09, H114 1.09, H113 1.16, Si81 1.85", "H113": "C111 1.16", "O115": "none"}, "bader_charges_e": {"C111": -0.81, "H113": 0.17, "O115": -0.24}, "moments_muB": {"cell": 2.0, "O115": 1.61, "C111": 0.22}, "gap_eV": {"r²SCAN+rVV10": 2.19, "HSE06-D3(BJ)": 3.86}, "dipole_e_Å": 0.09}, {"state": "the path's end", "is": "a minimum", "energy_eV": -0.69, "lengths_Å": {"O115–H113": 0.98, "C111–H113": 2.18}, "stiff_vibrations_per_cm": [1395, 3117, 3210, 3494], "bonded_neighbours_Å": {"C111": "H112 1.09, H114 1.09, Si81 1.83", "H113": "O115 0.98", "O115": "H113 0.98"}, "bader_charges_e": {"C111": -0.86, "H113": 0.57, "O115": -0.61}, "moments_muB": {"cell": 2.0, "O115": 0.94, "C111": 0.7}, "gap_eV": {"r²SCAN+rVV10": 1.29, "HSE06-D3(BJ)": 2.52}, "dipole_e_Å": 0.07}, {"state": "the surface after the step", "is": "a minimum", "stiff_vibrations_per_cm": [1394, 3130, 3223], "bonded_neighbours_Å": {"C111": "H112 1.08, H114 1.08, Si81 1.82"}, "bader_charges_e": {"C111": -0.84}, "moments_muB": {"cell": 1.0, "C111": 0.74}, "gap_eV": {"r²SCAN+rVV10": 3.24, "HSE06-D3(BJ)": 4.03}, "band_edges_from_the_vacuum_eV": {"r²SCAN+rVV10": {"highest_filled": -6.41, "lowest_empty": -3.17}, "HSE06-D3(BJ)": {"highest_filled": -6.95, "lowest_empty": -2.92}}, "dipole_e_Å": 0.17}, {"state": "the leaving gas", "is": "a molecule of HO", "lengths_Å": {"O115–H113": 0.97}, "stiff_vibrations_per_cm": [3714], "bonded_neighbours_Å": {"H113": "O115 0.97", "O115": "H113 0.97"}, "bader_charges_e": {"H113": 0.56, "O115": -0.56}, "moments_muB": {"molecule": 1.0, "O115": 0.96}, "homo_lumo_gap_eV": {"r²SCAN+rVV10": 2.34, "HSE06-D3(BJ)": 4.1}}]}, "structures": {"about": "Positions in Å of the reacting groups and the atoms that hold them, with the vacuum along +z. The minima and saddles are r²SCAN+rVV10's. The slab is periodic in its plane, so two bonded atoms may be printed a cell apart.", "the path's start": "Si81 5.10 12.31 12.83; C111 4.96 11.55 14.49; H112 5.90 11.06 14.76; H113 4.74 12.30 15.25; H114 4.17 10.79 14.52; O115 2.26 12.66 15.45", "the saddle": "Si81 5.07 12.33 12.81; C111 4.78 11.62 14.49; H112 5.58 11.75 15.21; H113 3.87 12.22 14.89; H114 4.44 10.58 14.48; O115 2.60 12.72 15.48", "the path's end": "Si81 5.10 12.31 12.80; C111 4.94 11.54 14.45; H112 5.43 11.92 15.33; H113 3.07 12.55 14.95; H114 4.44 10.58 14.58; O115 2.29 12.86 15.45"}, "run_times": ["relaxations with the learned potential PET-MAD and D3(BJ) (114 atoms): 236 s on 8 vCPUs (AMD EPYC).", "r²SCAN+rVV10 relaxation, with the learned potential PET-MAD choosing the steps, 10 runs (113 to 115 atoms): 36 to 1,208 s each on 16 vCPUs (AMD EPYC, Intel Xeon).", "r²SCAN+rVV10 single point, with a search for lower electronic states, 13 runs (113 to 115 atoms): 38 to 267 s each on 16 vCPUs (AMD EPYC).", "search for the step's paths with the learned potential PET-MAD and D3(BJ) (115 atoms): 1,584 s on 16 vCPUs (Intel Xeon).", "starts for a second search with the learned potential PET-MAD and D3(BJ) (115 atoms): 197 s on 8 vCPUs (Intel Xeon).", "searches for saddles and their ends with a learned potential, and not DFT (115 atoms): 23 s on one shared H100.", "single points on a second search's paths with the learned potential PET-MAD and D3(BJ) (115 atoms): 118 s on 4 vCPUs (AMD EPYC).", "r²SCAN+rVV10 relaxation of a molecule in the DFT code, with the learned potential PET-MAD choosing the steps, 2 runs (1 to 2 atoms): 26 to 29 s each on 8 vCPUs (AMD EPYC).", "r²SCAN+rVV10 single point of a molecule in the DFT code, with a search for lower electronic states, 2 runs (1 to 2 atoms): 22 to 24 s each on 8 vCPUs (AMD EPYC).", "r²SCAN+rVV10 search for saddles and their ends in the DFT code, with the learned potential PET-MAD choosing the steps (115 atoms): 3,569 s on 16 vCPUs (AMD EPYC).", "search for the lowest product with the learned potential PET-MAD and D3(BJ) (115 atoms): 270 s on 16 vCPUs (AMD EPYC).", "first guesses at the step's saddles with the learned potential PET-MAD and D3(BJ) (115 atoms): 680 s on 16 vCPUs (AMD EPYC).", "relaxations with a learned potential, and not DFT (113 atoms): 7 s on one shared H100.", "checks of the proposed structures with the learned potential PET-MAD and D3(BJ) (115 atoms): 38 s on 8 vCPUs (AMD EPYC).", "rev-vdW-DF2 single point of a molecule in the DFT code, with a search for lower electronic states, 2 runs (1 to 2 atoms): 24 to 27 s each on 8 vCPUs (AMD EPYC).", "RPBE single point of a molecule in the DFT code, with a search for lower electronic states, 2 runs (1 to 2 atoms): 10 to 12 s each on 8 vCPUs (AMD EPYC).", "HSE06-D3(BJ) single point of a molecule in the DFT code, with a search for lower electronic states, 2 runs (1 to 2 atoms): 9 to 20 s each on 8 vCPUs (AMD EPYC, Intel Xeon).", "ωB97M-V single point of a molecule in the DFT code, with a search for lower electronic states, 2 runs (1 to 2 atoms): 20 to 30 s each on 8 vCPUs (AMD EPYC).", "rev-vdW-DF2 single point, with a search for lower electronic states (114 atoms): 37 s on 16 vCPUs (AMD EPYC).", "RPBE single point, with a search for lower electronic states (114 atoms): 29 s on 16 vCPUs (AMD EPYC).", "HSE06-D3(BJ) single point, with a search for lower electronic states (114 atoms): 17 s on one H200.", "ωB97M-V single point, with a search for lower electronic states (114 atoms): 26 s on one H200.", "rev-vdW-DF2 single points on 4 structures in the DFT code, with a search for lower electronic states (115 atoms): 341 s on 16 vCPUs (AMD EPYC).", "RPBE single points on 4 structures in the DFT code, with a search for lower electronic states (115 atoms): 222 s on 16 vCPUs (AMD EPYC).", "HSE06-D3(BJ) single points on 4 structures in the DFT code, with a search for lower electronic states (115 atoms): 61 s on one H200.", "ωB97M-V single points on 4 structures in the DFT code, with a search for lower electronic states (115 atoms): 142 s on one H200.", "r²SCAN+rVV10 force constants by finite differences in the DFT code, 5 runs (113 to 115 atoms): 202 to 527 s each on 16 vCPUs (AMD EPYC).", "r²SCAN+rVV10 force constants by finite differences in the DFT code, 2 runs (1 to 2 atoms): 36 to 106 s each on 8 vCPUs (AMD EPYC, Intel Xeon).", "single points of a molecule or a capped cluster in HSE06-D3(BJ), ωB97M-V, r²SCAN+rVV10, in a triple-zeta basis, in the DFT code, 3 runs (2 to 8 atoms): 3 to 5 s each on 8 vCPUs (AMD EPYC).", "CCSD(T) of a molecule or a capped cluster in a triple-zeta basis, with MP2 in a quadruple-zeta one, in the DFT code, 3 runs (2 to 8 atoms): 3 to 11 s each on 8 vCPUs (AMD EPYC)."]}